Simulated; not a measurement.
{"formula": "GaAlSb2", "space_group": "I-42d", "property": "infrared spectrum", "method": {"name": "r²SCAN+rVV10, from the harmonic vibrations at Γ and the Born charges, with the response to a field in r²SCAN", "program": "dft", "known_error": "In our tests of r²SCAN on 200 measured infrared and Raman lines of 41 crystals, half of the frequencies were within 1.6% and nine in ten within 7%, soft ones worst, but no intensity was compared with a measurement."}, "notes": ["By symmetry, the optical modes are A1 + 3B1, seen in Raman spectra alone; 3B2 + 6E, seen in both Raman and infrared spectra; and 2A2, seen in neither.", "Only a few kinds of bond are examined in naming a mode's motion, so it may also stretch others.", "The lines are at their harmonic, transverse frequencies. Stability away from Γ wasn't calculated. Intensities are areas, averaged over directions and for a mole of the formula as it's written. A relative one has the largest as 100, and is null where symmetry forbids the line. Brackets give the direction of the field that is absorbed. Only the main shares of the kinetic energy are given.", "The values leave out spin–orbit coupling.", "The remaining notes are on the crystal's structure and ground state.", "Without spin–orbit coupling, a narrow gap in r²SCAN+rVV10 of a compound of Sb, Te, Hg or Tl can be too wide as well as too narrow.", "With spin–orbit coupling a gap in r²SCAN+rVV10 is usually too narrow, so it needn't be nearer the real one than the gap without."], "structure": {"cell": {"a": 6.141, "c": 12.228}, "sites": [["Ga", "4a", 0, 0, 0], ["Al", "4b", 0, 0, 0.5], ["Sb", "8d", 0.2476, 0.25, 0.125]], "relaxed_in": "r²SCAN+rVV10", "starting_structure": "a calculated one from the Alexandria database"}, "values": {"infrared_active_lines": 9, "strongest_line_cm-1": 315, "its_intensity_km_per_mol": 299, "total_intensity_km_per_mol": 611, "highest_polar_longitudinal_frequency_cm-1": 324, "lines": [{"frequency_cm-1": 62, "symmetry": "E (⊥ c)", "relative_intensity": 0, "raman_active": true, "kinetic_energy": "Sb 66%, Ga 27%"}, {"frequency_cm-1": 86, "symmetry": "B1", "relative_intensity": null, "raman_active": true, "kinetic_energy": "Sb 63%, Ga 28%"}, {"frequency_cm-1": 86, "symmetry": "B2 (∥ c)", "relative_intensity": 0, "raman_active": true, "kinetic_energy": "Sb 66%, Ga 22%"}, {"frequency_cm-1": 89, "symmetry": "E (⊥ c)", "relative_intensity": 0, "raman_active": true, "kinetic_energy": "Sb 78%"}, {"frequency_cm-1": 141, "symmetry": "A2", "relative_intensity": null, "raman_active": false, "kinetic_energy": "Sb 100%"}, {"frequency_cm-1": 141, "symmetry": "A1", "relative_intensity": null, "raman_active": true, "kinetic_energy": "Sb 100%"}, {"frequency_cm-1": 159, "symmetry": "A2", "relative_intensity": null, "raman_active": false, "kinetic_energy": "Sb 100%"}, {"frequency_cm-1": 198, "symmetry": "E (⊥ c)", "relative_intensity": 7, "raman_active": true, "kinetic_energy": "Ga 76%, Sb 22%", "motion": "stretches Ga–Sb"}, {"frequency_cm-1": 210, "symmetry": "B1", "relative_intensity": null, "raman_active": true, "kinetic_energy": "Ga 69%, Sb 31%", "motion": "stretches Ga–Sb"}, {"frequency_cm-1": 212, "symmetry": "E (⊥ c)", "relative_intensity": 26, "raman_active": true, "kinetic_energy": "Ga 63%, Sb 36%", "motion": "stretches Ga–Sb"}, {"frequency_cm-1": 216, "symmetry": "B2 (∥ c)", "relative_intensity": 16, "raman_active": true, "kinetic_energy": "Ga 57%, Sb 43%", "motion": "stretches Ga–Sb"}, {"frequency_cm-1": 299, "symmetry": "E (⊥ c)", "relative_intensity": 4, "raman_active": true, "kinetic_energy": "Al 88%", "motion": "stretches Al–Sb"}, {"frequency_cm-1": 311, "symmetry": "B2 (∥ c)", "relative_intensity": 49, "raman_active": true, "kinetic_energy": "Al 80%, Sb 19%", "motion": "stretches Al–Sb"}, {"frequency_cm-1": 315, "symmetry": "E (⊥ c)", "relative_intensity": 100, "raman_active": true, "kinetic_energy": "Al 85%", "motion": "stretches Al–Sb"}, {"frequency_cm-1": 322, "symmetry": "B1", "relative_intensity": null, "raman_active": true, "kinetic_energy": "Al 91%", "motion": "stretches Al–Sb"}]}, "ground_state": {"method": "r²SCAN+rVV10", "program": "dft", "energy_above_hull_meV_per_atom": 3, "magnetic_order": "none"}, "notes_on_the_results": {"notes": ["The Born charges, as means over directions and each element's atoms, are 1.87 for Ga, 1.69 for Al and −1.78 for Sb."]}, "run_times": {"this_property": ["r²SCAN+rVV10 finite-difference Γ-point phonons with their ground state (8 atoms, 5×5×5 k-mesh): 48 s on 16 vCPUs (AMD EPYC).", "r²SCAN DFPT permittivity and Born charges with their ground state (8 atoms, 5×5×5 k-mesh, 9×9×9 k-mesh for the density and further k-points of its own for the field's response): 66 s on 16 vCPUs (AMD EPYC).", "Together these used 30 vCPU-minutes."]}}